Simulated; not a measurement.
{"material": "amorphous Si₀.₆B₀.₄O₀.₇₂N₀.₇₂ on Ge", "family": "amorphous insulators on silicon, germanium and other cubic channels", "design": {"channel": "Ge", "host": "Si", "guest": "B", "share": 0.4, "nitrogen": 0.5}, "what": "one periodic stack of amorphous Si₀.₆B₀.₄O₀.₇₂N₀.₇₂ and Ge(001), with two interfaces", "formula": "B27Ge88N55O54Si40", "method": "A stack is periodic, with two abrupt interfaces on Ge(001), and has no native oxide, interlayer, hydrogen or fixed charge. The insulator has just enough extra anions to take the electrons of the faces' cut bonds. The insulator was melted and quenched between the faces by the learned potential PET-MAD, with every mass set to 25 u, under restraints that keep the channel whole, its back bonds free of anions, the anions apart and the film unpolarised. Then r²SCAN relaxed it for up to about eight steps at one k-point, with the channel's inner planes held, and lined up the two sides by the potentials at their atoms. The insulator's edges are medians over 6 cells of the glass alone, which PET-MAD quenched and r²SCAN relaxed. They are from PBE0 with 1/ε∞ of exact exchange, in one snapshot of PET-MAD's zero-point and 300 K vibrations. The channel's edges are HSE06's at r²SCAN's lattice, with the valence edge raised as spin–orbit coupling raises r²SCAN's. The code is our DFT code, but for the channel's lattice and spin–orbit shift and the glass's ε∞, which are VASP's.", "check_against_measurements": {"summary": "This method failed its check, against internal photoemission from one group on 12 channels and photoemission from seven groups on silicon. Between channels, a change in the insulator's conduction edge over the channel's valence edge was 0.68 eV off (root mean square), where 0.5 was allowed and predicting no change gives 0.70. A change of insulator was 0.69 eV off for electrons, against 0.64, and 0.87 for holes, against 0.92. Without silica, both were about twice as far off as predicting no change. Against internal photoemission, the conduction edges of insulators other than silica lay 0.5 eV too low on silicon, on average, and 0.5 eV too high on germanium. Barriers for holes were 0.7 eV too high on average, and Al₂O₃'s and HfO₂'s on silicon 0.9 to 2.3 eV too high. Nine of the alloy channels weren't compared, SiGe among them. The channel's gap, which the barrier for electrons subtracts, is unchecked, as are the density, the permittivity and the bonds.", "properties": {}}, "caveats": ["The potential feels no long-range field, and it sets where the ions near the interface end up, and so the interface's dipole. Melting eight pairs again in r²SCAN moved their mean barriers by up to 0.7 eV, and the standard errors leave that out.", "A stack has a gap if r²SCAN gives it over 0.3 eV at its one k-point. The others are averaged in, and the mean is unsound if they are the majority.", "By our own rule, a cell is partly crystallised if its cations' strongest Bragg peak is over half a perfect crystal's. Glassy ones have 0.15 to 0.4 of it, and some lie between.", "The hybrid's gaps of these glasses can miss those of real films by about 2 eV either way. Silica's is 9.9 eV against a measured 8.9 (Afanas'ev and Stesmans, 2000)."], "this_stack": {"electron_barrier_ev": null, "hole_barrier_ev": null, "r2scan_gap_at_one_k_point_ev": 0.028}, "mean_of_all_stacks": {"electron_barrier_ev": null, "hole_barrier_ev": null, "percent_with_a_gap": 10.0}, "partly_crystallised": false, "strongest_bragg_peak_of_the_cations": 0.158, "mean_atom_of_the_channel_faces": {"bonds_to_insulator_anions": 1.812, "bonds_to_insulator_cations": 0.125, "bonds_along_the_face": 0.0, "share_with_under_four_bonds": 0.25}, "largest_force_left_ev_angstrom": 0.426, "quench_ps": 13.8, "structure_from_learned_potential": {"lattice_angstrom": [[11.361, 0.0, 0.0], [0.0, 11.361, 0.0], [0.0, 0.0, 33.682]], "sites_fractional": [["Ge", 0.0404, 0.0287, 0.4164], ["Ge", 0.2442, 0.2539, 0.4049], ["Ge", 0.9795, 0.4962, 0.4115], ["Ge", 0.1955, 0.7138, 0.4297], ["Ge", 0.5099, 0.0312, 0.4263], ["Ge", 0.8033, 0.2816, 0.4295], ["Ge", 0.4492, 0.471, 0.4224], ["Ge", 0.8609, 0.8235, 0.457], ["Ge", 0.1126, 0.3806, 0.3676], ["Ge", 0.3858, 0.1244, 0.3748], ["Ge", 0.1312, 0.87, 0.3786], ["Ge", 0.3668, 0.6372, 0.3838], ["Ge", 0.6276, 0.3707, 0.3881], ["Ge", 0.8771, 0.129, 0.3804], ["Ge", 0.6517, 0.8723, 0.3935], ["Ge", 0.861, 0.6588, 0.3849], ["Ge", 0.993, 0.2437, 0.3337], ["Ge", 0.2557, 0.9975, 0.3364], ["Ge", 0.9975, 0.7493, 0.3374], ["Ge", 0.2542, 0.5092, 0.3363], ["Ge", 0.51, 0.2573, 0.3375], ["Ge", 0.7464, 0.9986, 0.3408], ["Ge", 0.5085, 0.7607, 0.3432], ["Ge", 0.748, 0.5091, 0.3428], ["Ge", 0.125, 0.125, 0.2951], ["Ge", 0.375, 0.375, 0.2951], ["Ge", 0.125, 0.625, 0.2951], ["Ge", 0.375, 0.875, 0.2951], ["Ge", 0.625, 0.125, 0.2951], ["Ge", 0.875, 0.375, 0.2951], ["Ge", 0.625, 0.625, 0.2951], ["Ge", 0.875, 0.875, 0.2951], ["Ge", 0.0, 0.0, 0.253], ["Ge", 0.25, 0.25, 0.253], ["Ge", 0.0, 0.5, 0.253], ["Ge", 0.25, 0.75, 0.253], ["Ge", 0.5, 0.0, 0.253], ["Ge", 0.75, 0.25, 0.253], ["Ge", 0.5, 0.5, 0.253], ["Ge", 0.75, 0.75, 0.253], ["Ge", 0.125, 0.375, 0.2108], ["Ge", 0.375, 0.125, 0.2108], ["Ge", 0.125, 0.875, 0.2108], ["Ge", 0.375, 0.625, 0.2108], ["Ge", 0.625, 0.375, 0.2108], ["Ge", 0.875, 0.125, 0.2108], ["Ge", 0.625, 0.875, 0.2108], ["Ge", 0.875, 0.625, 0.2108], ["Ge", 0.0, 0.25, 0.1686], ["Ge", 0.25, 0.0, 0.1686], ["Ge", 0.0, 0.75, 0.1686], ["Ge", 0.25, 0.5, 0.1686], ["Ge", 0.5, 0.25, 0.1686], ["Ge", 0.75, 0.0, 0.1686], ["Ge", 0.5, 0.75, 0.1686], ["Ge", 0.75, 0.5, 0.1686], ["Ge", 0.125, 0.125, 0.1265], ["Ge", 0.375, 0.375, 0.1265], ["Ge", 0.125, 0.625, 0.1265], ["Ge", 0.375, 0.875, 0.1265], ["Ge", 0.625, 0.125, 0.1265], ["Ge", 0.875, 0.375, 0.1265], ["Ge", 0.625, 0.625, 0.1265], ["Ge", 0.875, 0.875, 0.1265], ["Ge", 0.0043, 0.999, 0.08], ["Ge", 0.2613, 0.2402, 0.0814], ["Ge", 0.015, 0.4855, 0.0876], ["Ge", 0.2496, 0.751, 0.0856], ["Ge", 0.5129, 0.9962, 0.0808], ["Ge", 0.7628, 0.232, 0.0867], ["Ge", 0.5062, 0.4941, 0.0841], ["Ge", 0.7531, 0.75, 0.0851], ["Ge", 0.1442, 0.3763, 0.0404], ["Ge", 0.3863, 0.1146, 0.0352], ["Ge", 0.1398, 0.8735, 0.0388], ["Ge", 0.3874, 0.6389, 0.0452], ["Ge", 0.6331, 0.3487, 0.0483], ["Ge", 0.8797, 0.1286, 0.0358], ["Ge", 0.6385, 0.8643, 0.0365], ["Ge", 0.891, 0.6187, 0.0526], ["Ge", 0.9818, 0.2996, 0.9996], ["Ge", 0.2952, 0.9583, 0.993], ["Ge", 0.042, 0.7023, 0.0068], ["Ge", 0.2548, 0.5301, 0.0008], ["Ge", 0.5054, 0.2648, 0.9949], ["Ge", 0.7831, 0.9762, 0.9899], ["Ge", 0.4783, 0.7727, 0.9904], ["Ge", 0.7678, 0.4807, 0.0165], ["O", 0.6898, 0.1846, 0.6821], ["O", 0.5377, 0.2394, 0.532], ["N", 0.2003, 0.8313, 0.8577], ["O", 0.5012, 0.6935, 0.69], ["Si", 0.0107, 0.3405, 0.7357], ["O", 0.7438, 0.9796, 0.6492], ["O", 0.4362, 0.4091, 0.9834], ["B", 0.6694, 0.1823, 0.7218], ["O", 0.7084, 0.095, 0.5951], ["O", 0.0076, 0.3819, 0.8495], ["B", 0.542, 0.8981, 0.8476], ["B", 0.9554, 0.2224, 0.9218], ["O", 0.7758, 0.5667, 0.9351], ["N", 0.3084, 0.2377, 0.6144], ["Si", 0.8236, 0.3858, 0.575], ["Si", 0.1996, 0.4583, 0.4579], ["O", 0.6948, 0.0253, 0.9504], ["Si", 0.1215, 0.6375, 0.9186], ["Si", 0.5175, 0.7151, 0.9162], ["N", 0.9249, 0.6905, 0.9698], ["N", 0.7445, 0.1784, 0.7571], ["B", 0.0088, 0.5388, 0.7875], ["B", 0.4532, 0.0669, 0.8761], ["N", 0.9969, 0.9203, 0.4562], ["O", 0.439, 0.3728, 0.7713], ["N", 0.1808, 0.7593, 0.4853], ["Si", 0.4034, 0.2561, 0.649], ["Si", 0.4887, 0.1075, 0.5189], ["O", 0.4856, 0.131, 0.6628], ["Si", 0.9455, 0.5034, 0.8647], ["N", 0.9985, 0.0111, 0.7806], ["B", 0.0173, 0.7103, 0.7458], ["B", 0.043, 0.1283, 0.788], ["B", 0.9892, 0.075, 0.6524], ["Si", 0.0102, 0.0504, 0.7306], ["Si", 0.411, 0.5318, 0.5122], ["B", 0.1324, 0.4406, 0.6325], ["O", 0.5522, 0.5204, 0.6243], ["N", 0.6285, 0.6584, 0.8869], ["O", 0.0966, 0.3301, 0.624], ["O", 0.8875, 0.5144, 0.5674], ["Si", 0.1067, 0.2252, 0.4764], ["N", 0.6444, 0.2704, 0.8777], ["O", 0.5359, 0.5022, 0.7163], ["O", 0.9259, 0.3684, 0.6977], ["Si", 0.7153, 0.7783, 0.8737], ["Si", 0.8916, 0.8223, 0.5657], ["N", 0.9316, 0.0334, 0.689], ["N", 0.7967, 0.4551, 0.8678], ["N", 0.0015, 0.5396, 0.9104], ["Si", 0.4258, 0.2605, 0.7418], ["B", 0.6004, 0.3149, 0.9169], ["N", 0.5287, 0.7058, 0.5913], ["O", 0.4148, 0.7667, 0.8891], ["N", 0.2, 0.0529, 0.9645], ["O", 0.9136, 0.9215, 0.9647], ["Si", 0.0832, 0.8782, 0.4974], ["O", 0.0834, 0.5358, 0.6144], ["O", 0.3359, 0.1732, 0.768], ["Si", 0.7263, 0.0244, 0.5532], ["N", 0.5909, 0.4403, 0.9215], ["B", 0.5617, 0.2168, 0.8517], ["Si", 0.1869, 0.866, 0.7329], ["B", 0.5899, 0.1972, 0.6593], ["N", 0.86, 0.2639, 0.8151], ["B", 0.4279, 0.0195, 0.6748], ["B", 0.4425, 0.6907, 0.5676], ["O", 0.0572, 0.6015, 0.7564], ["O", 0.3081, 0.04, 0.6695], ["N", 0.3256, 0.7304, 0.8164], ["N", 0.4687, 0.0946, 0.4698], ["O", 0.4836, 0.5969, 0.7849], ["O", 0.8153, 0.7989, 0.9071], ["O", 0.477, 0.5456, 0.4706], ["Si", 0.1672, 0.2044, 0.6153], ["O", 0.692, 0.6839, 0.7328], ["N", 0.4967, 0.9321, 0.6869], ["Si", 0.8372, 0.4556, 0.6734], ["O", 0.2982, 0.8116, 0.7109], ["B", 0.1217, 0.1288, 0.9569], ["Si", 0.4453, 0.8126, 0.7082], ["B", 0.0559, 0.9104, 0.8004], ["O", 0.3641, 0.0774, 0.5429], ["Si", 0.2583, 0.4125, 0.7026], ["O", 0.4574, 0.983, 0.845], ["N", 0.4615, 0.6332, 0.9549], ["N", 0.1391, 0.1539, 0.4332], ["O", 0.1024, 0.3673, 0.4729], ["O", 0.0786, 0.7782, 0.7202], ["Si", 0.6296, 0.4049, 0.6167], ["N", 0.5615, 0.8284, 0.947], ["N", 0.3605, 0.6549, 0.5395], ["N", 0.8536, 0.082, 0.534], ["N", 0.0524, 0.7797, 0.9087], ["N", 0.8572, 0.7905, 0.6834], ["O", 0.2158, 0.4665, 0.661], ["B", 0.79, 0.054, 0.6218], ["N", 0.1117, 0.1112, 0.6534], ["N", 0.6689, 0.3829, 0.5679], ["Si", 0.9265, 0.8043, 0.9357], ["O", 0.4508, 0.1849, 0.8623], ["N", 0.6354, 0.9051, 0.8771], ["Si", 0.2971, 0.7167, 0.8678], ["O", 0.7769, 0.1905, 0.4742], ["B", 0.8659, 0.1528, 0.4987], ["O", 0.608, 0.1859, 0.8151], ["N", 0.984, 0.8346, 0.5306], ["O", 0.6348, 0.5422, 0.9956], ["N", 0.9084, 0.7512, 0.7649], ["N", 0.9714, 0.597, 0.8244], ["N", 0.5557, 0.1881, 0.7416], ["N", 0.9993, 0.8517, 0.835], ["O", 0.907, 0.5724, 0.6603], ["N", 0.314, 0.3812, 0.4369], ["Si", 0.8188, 0.9354, 0.6865], ["O", 0.1464, 0.3446, 0.7232], ["Si", 0.4584, 0.7354, 0.794], ["O", 0.7611, 0.9187, 0.7311], ["N", 0.1196, 0.5679, 0.4364], ["O", 0.471, 0.8155, 0.7557], ["N", 0.1694, 0.871, 0.7849], ["O", 0.4768, 0.4366, 0.5391], ["O", 0.9814, 0.1796, 0.4904], ["N", 0.8936, 0.4294, 0.9825], ["Si", 0.5316, 0.5052, 0.9637], ["Si", 0.2206, 0.0965, 0.5365], ["Si", 0.8344, 0.6922, 0.6462], ["Si", 0.2126, 0.6566, 0.5207], ["Si", 0.5907, 0.9608, 0.9236], ["Si", 0.7974, 0.7764, 0.7313], ["O", 0.3088, 0.5139, 0.7321], ["Si", 0.6952, 0.5273, 0.8978], ["O", 0.7816, 0.7427, 0.8331], ["O", 0.1017, 0.6269, 0.5487], ["N", 0.2371, 0.6061, 0.892], ["N", 0.8811, 0.4109, 0.4418], ["B", 0.2348, 0.8171, 0.8165], ["N", 0.142, 0.171, 0.808], ["N", 0.9149, 0.0796, 0.617], ["Si", 0.9564, 0.1458, 0.5706], ["O", 0.1694, 0.9826, 0.5125], ["O", 0.778, 0.4013, 0.6296], ["N", 0.9165, 0.284, 0.5684], ["O", 0.2604, 0.5232, 0.4992], ["Si", 0.7893, 0.2993, 0.8629], ["N", 0.1513, 0.0084, 0.7179], ["B", 0.9583, 0.3473, 0.8143], ["N", 0.1151, 0.1315, 0.5726], ["B", 0.8499, 0.2092, 0.776], ["B", 0.5643, 0.349, 0.5441], ["N", 0.9743, 0.1968, 0.7536], ["N", 0.9138, 0.7187, 0.6008], ["O", 0.2153, 0.208, 0.5065], ["N", 0.5519, 0.298, 0.6388], ["O", 0.7666, 0.8878, 0.567], ["B", 0.1942, 0.0525, 0.6799], ["N", 0.1496, 0.6181, 0.9727], ["N", 0.3644, 0.3027, 0.6972], ["N", 0.0363, 0.2157, 0.9527], ["Si", 0.9078, 0.5494, 0.9496], ["Si", 0.998, 0.5949, 0.5822], ["B", 0.2406, 0.1737, 0.7884], ["N", 0.9902, 0.415, 0.7795], ["O", 0.5758, 0.2416, 0.9482], ["Si", 0.6234, 0.6068, 0.6971], ["B", 0.5919, 0.6388, 0.6199], ["N", 0.6874, 0.6613, 0.647], ["N", 0.4698, 0.0414, 0.9163], ["O", 0.552, 0.8015, 0.8233], ["Si", 0.9133, 0.7382, 0.8159], ["N", 0.8729, 0.2335, 0.8974], ["Si", 0.4423, 0.5048, 0.7513], ["B", 0.6294, 0.1842, 0.7769], ["O", 0.7265, 0.4884, 0.6987], ["O", 0.5996, 0.0206, 0.532], ["B", 0.0809, 0.8251, 0.8686]]}, "structure_after_r2scan": {"lattice_angstrom": [[11.361, 0.0, 0.0], [0.0, 11.361, 0.0], [0.0, 0.0, 33.682]], "sites_fractional": [["Ge", 0.0406, 0.0259, 0.4166], ["Ge", 0.2403, 0.256, 0.4041], ["Ge", 0.974, 0.4965, 0.4113], ["Ge", 0.1888, 0.7075, 0.4296], ["Ge", 0.4997, 0.0233, 0.4277], ["Ge", 0.7944, 0.2802, 0.4271], ["Ge", 0.4455, 0.469, 0.4226], ["Ge", 0.8643, 0.9025, 0.4814], ["Ge", 0.1084, 0.3817, 0.3663], ["Ge", 0.3804, 0.1221, 0.3743], ["Ge", 0.123, 0.8641, 0.3789], ["Ge", 0.3632, 0.6329, 0.3838], ["Ge", 0.6211, 0.3694, 0.3875], ["Ge", 0.8732, 0.1225, 0.3815], ["Ge", 0.6423, 0.8582, 0.3875], ["Ge", 0.8467, 0.6531, 0.3822], ["Ge", 0.9887, 0.2396, 0.3343], ["Ge", 0.2508, 0.9916, 0.337], ["Ge", 0.9909, 0.7441, 0.3371], ["Ge", 0.2521, 0.5079, 0.3358], ["Ge", 0.5075, 0.2536, 0.3374], ["Ge", 0.7446, 0.9952, 0.3399], ["Ge", 0.501, 0.7546, 0.3409], ["Ge", 0.7448, 0.5021, 0.3408], ["Ge", 0.125, 0.125, 0.2951], ["Ge", 0.375, 0.375, 0.2951], ["Ge", 0.125, 0.625, 0.2951], ["Ge", 0.375, 0.875, 0.2951], ["Ge", 0.625, 0.125, 0.2951], ["Ge", 0.875, 0.375, 0.2951], ["Ge", 0.625, 0.625, 0.2951], ["Ge", 0.875, 0.875, 0.2951], ["Ge", 0.0, 0.0, 0.253], ["Ge", 0.25, 0.25, 0.253], ["Ge", 0.0, 0.5, 0.253], ["Ge", 0.25, 0.75, 0.253], ["Ge", 0.5, 0.0, 0.253], ["Ge", 0.75, 0.25, 0.253], ["Ge", 0.5, 0.5, 0.253], ["Ge", 0.75, 0.75, 0.253], ["Ge", 0.125, 0.375, 0.2108], ["Ge", 0.375, 0.125, 0.2108], ["Ge", 0.125, 0.875, 0.2108], ["Ge", 0.375, 0.625, 0.2108], ["Ge", 0.625, 0.375, 0.2108], ["Ge", 0.875, 0.125, 0.2108], ["Ge", 0.625, 0.875, 0.2108], ["Ge", 0.875, 0.625, 0.2108], ["Ge", 0.0, 0.25, 0.1686], ["Ge", 0.25, 0.0, 0.1686], ["Ge", 0.0, 0.75, 0.1686], ["Ge", 0.25, 0.5, 0.1686], ["Ge", 0.5, 0.25, 0.1686], ["Ge", 0.75, 0.0, 0.1686], ["Ge", 0.5, 0.75, 0.1686], ["Ge", 0.75, 0.5, 0.1686], ["Ge", 0.125, 0.125, 0.1265], ["Ge", 0.375, 0.375, 0.1265], ["Ge", 0.125, 0.625, 0.1265], ["Ge", 0.375, 0.875, 0.1265], ["Ge", 0.625, 0.125, 0.1265], ["Ge", 0.875, 0.375, 0.1265], ["Ge", 0.625, 0.625, 0.1265], ["Ge", 0.875, 0.875, 0.1265], ["Ge", 0.0006, 0.0022, 0.0801], ["Ge", 0.2571, 0.2449, 0.0809], ["Ge", 0.0134, 0.488, 0.0868], ["Ge", 0.2432, 0.7564, 0.085], ["Ge", 0.5107, 0.9975, 0.0808], ["Ge", 0.7585, 0.2351, 0.0866], ["Ge", 0.5023, 0.4957, 0.0842], ["Ge", 0.7526, 0.7513, 0.0861], ["Ge", 0.1396, 0.38, 0.0377], ["Ge", 0.3795, 0.1143, 0.036], ["Ge", 0.1297, 0.8759, 0.0372], ["Ge", 0.3784, 0.6386, 0.0458], ["Ge", 0.6257, 0.3491, 0.0482], ["Ge", 0.8745, 0.1323, 0.0354], ["Ge", 0.6385, 0.8644, 0.0379], ["Ge", 0.8831, 0.618, 0.0524], ["Ge", 0.9708, 0.3057, 0.999], ["Ge", 0.2832, 0.9695, 0.9906], ["Ge", 0.0288, 0.705, 0.0057], ["Ge", 0.2467, 0.543, 0.9983], ["Ge", 0.4989, 0.2598, 0.9954], ["Ge", 0.7732, 0.9799, 0.9908], ["Ge", 0.4918, 0.7526, 0.9943], ["Ge", 0.7566, 0.483, 0.017], ["O", 0.6714, 0.1829, 0.6834], ["O", 0.5352, 0.2325, 0.5311], ["N", 0.1813, 0.8394, 0.8576], ["O", 0.4871, 0.7001, 0.683], ["Si", 0.9891, 0.3419, 0.7363], ["O", 0.7281, 0.9804, 0.6465], ["O", 0.428, 0.402, 0.9852], ["B", 0.649, 0.176, 0.7231], ["O", 0.6998, 0.0914, 0.5906], ["O", 0.9872, 0.3837, 0.8494], ["B", 0.5185, 0.8966, 0.8494], ["B", 0.9349, 0.2265, 0.921], ["O", 0.7592, 0.5694, 0.9348], ["N", 0.292, 0.2467, 0.6151], ["Si", 0.8096, 0.3799, 0.5753], ["Si", 0.1946, 0.4521, 0.458], ["O", 0.6748, 0.0197, 0.9524], ["Si", 0.1016, 0.6409, 0.917], ["Si", 0.4937, 0.7083, 0.917], ["N", 0.91, 0.6924, 0.9692], ["N", 0.7227, 0.172, 0.7586], ["B", 0.9885, 0.5405, 0.7875], ["B", 0.43, 0.0624, 0.8792], ["N", 0.0165, 0.9414, 0.4629], ["O", 0.4318, 0.3693, 0.7723], ["N", 0.1778, 0.7519, 0.4854], ["Si", 0.3873, 0.2598, 0.65], ["Si", 0.4781, 0.104, 0.5196], ["O", 0.468, 0.1328, 0.6622], ["Si", 0.9253, 0.5052, 0.8644], ["N", 0.9765, 0.0118, 0.7795], ["B", 0.9988, 0.7129, 0.7459], ["B", 0.0196, 0.1294, 0.7875], ["B", 0.9736, 0.0765, 0.6512], ["Si", 0.9904, 0.0539, 0.73], ["Si", 0.4038, 0.5264, 0.5123], ["B", 0.1199, 0.4443, 0.6343], ["O", 0.5403, 0.5252, 0.6222], ["N", 0.6071, 0.6561, 0.8875], ["O", 0.0769, 0.3369, 0.6238], ["O", 0.8834, 0.5051, 0.5684], ["Si", 0.096, 0.2161, 0.4746], ["N", 0.6243, 0.2695, 0.8763], ["O", 0.5129, 0.5193, 0.719], ["O", 0.9001, 0.3704, 0.6991], ["Si", 0.6944, 0.777, 0.8749], ["Si", 0.8784, 0.8122, 0.5638], ["N", 0.9137, 0.0372, 0.6875], ["N", 0.7772, 0.4556, 0.8676], ["N", 0.9828, 0.5418, 0.9098], ["Si", 0.4085, 0.2574, 0.7434], ["B", 0.584, 0.3103, 0.9163], ["N", 0.5308, 0.7093, 0.5861], ["O", 0.3935, 0.7645, 0.8902], ["N", 0.187, 0.0692, 0.9648], ["O", 0.8991, 0.9246, 0.9638], ["Si", 0.0897, 0.8703, 0.5004], ["O", 0.0773, 0.5429, 0.616], ["O", 0.3151, 0.1763, 0.77], ["Si", 0.7139, 0.0169, 0.5499], ["N", 0.579, 0.4349, 0.9225], ["B", 0.5415, 0.2093, 0.8526], ["Si", 0.1686, 0.8688, 0.7331], ["B", 0.5732, 0.1995, 0.6606], ["N", 0.8404, 0.2644, 0.8148], ["B", 0.4087, 0.0233, 0.6757], ["B", 0.438, 0.6901, 0.5657], ["O", 0.0373, 0.6035, 0.7565], ["O", 0.2899, 0.0437, 0.669], ["N", 0.3061, 0.7372, 0.8158], ["N", 0.4533, 0.0913, 0.4699], ["O", 0.4624, 0.5899, 0.791], ["O", 0.7935, 0.7999, 0.9083], ["O", 0.4709, 0.5423, 0.4709], ["Si", 0.1514, 0.2119, 0.6163], ["O", 0.6802, 0.6821, 0.7289], ["N", 0.4749, 0.9357, 0.6891], ["Si", 0.8161, 0.455, 0.6727], ["O", 0.2815, 0.8142, 0.7117], ["B", 0.1064, 0.1415, 0.9559], ["Si", 0.4282, 0.8098, 0.707], ["B", 0.0356, 0.9135, 0.7996], ["O", 0.3572, 0.0788, 0.5454], ["Si", 0.2406, 0.4107, 0.7051], ["O", 0.4307, 0.9792, 0.8484], ["N", 0.4432, 0.6226, 0.9559], ["N", 0.1274, 0.1606, 0.429], ["O", 0.1063, 0.3578, 0.4761], ["O", 0.0614, 0.7802, 0.7203], ["Si", 0.6149, 0.4069, 0.6166], ["N", 0.5412, 0.8207, 0.9483], ["N", 0.3534, 0.6484, 0.5394], ["N", 0.8426, 0.064, 0.5267], ["N", 0.0314, 0.7815, 0.9071], ["N", 0.8456, 0.7942, 0.6817], ["O", 0.203, 0.4658, 0.6628], ["B", 0.7775, 0.0518, 0.6189], ["N", 0.0948, 0.1162, 0.653], ["N", 0.6554, 0.3838, 0.5675], ["Si", 0.9083, 0.8063, 0.9354], ["O", 0.4317, 0.1797, 0.8668], ["N", 0.6122, 0.9026, 0.8786], ["Si", 0.2756, 0.7228, 0.867], ["O", 0.7619, 0.1952, 0.4725], ["B", 0.8521, 0.1558, 0.4958], ["O", 0.5777, 0.1722, 0.8157], ["N", 0.9592, 0.8261, 0.5238], ["O", 0.6222, 0.5453, 0.9956], ["N", 0.8886, 0.754, 0.7643], ["N", 0.9494, 0.5991, 0.824], ["N", 0.5344, 0.1796, 0.742], ["N", 0.9799, 0.8533, 0.8338], ["O", 0.8894, 0.571, 0.6608], ["N", 0.3106, 0.3789, 0.4364], ["Si", 0.8021, 0.9377, 0.6846], ["O", 0.1235, 0.3438, 0.7221], ["Si", 0.44, 0.7316, 0.795], ["O", 0.7401, 0.9191, 0.7281], ["N", 0.1142, 0.5607, 0.4362], ["O", 0.4623, 0.7927, 0.7533], ["N", 0.1502, 0.8766, 0.7846], ["O", 0.4617, 0.4246, 0.5379], ["O", 0.966, 0.183, 0.487], ["N", 0.8784, 0.4319, 0.9819], ["Si", 0.5198, 0.4978, 0.9647], ["Si", 0.2119, 0.0855, 0.5405], ["Si", 0.8227, 0.693, 0.6456], ["Si", 0.2073, 0.6496, 0.5212], ["Si", 0.5729, 0.9537, 0.926], ["Si", 0.7819, 0.7786, 0.7294], ["O", 0.2895, 0.5073, 0.7365], ["Si", 0.6777, 0.5261, 0.8983], ["O", 0.7611, 0.7451, 0.8339], ["O", 0.0917, 0.6256, 0.548], ["N", 0.2143, 0.6088, 0.889], ["N", 0.8862, 0.3994, 0.44], ["B", 0.2156, 0.8244, 0.8162], ["N", 0.1173, 0.1723, 0.8075], ["N", 0.9027, 0.0747, 0.6147], ["Si", 0.946, 0.1422, 0.5693], ["O", 0.1699, 0.9505, 0.5293], ["O", 0.7666, 0.396, 0.628], ["N", 0.8893, 0.2713, 0.5624], ["O", 0.2541, 0.5179, 0.499], ["Si", 0.7697, 0.3, 0.8623], ["N", 0.1316, 0.0105, 0.717], ["B", 0.9392, 0.3478, 0.8145], ["N", 0.1035, 0.1391, 0.5725], ["B", 0.8282, 0.2081, 0.7763], ["B", 0.5544, 0.3436, 0.5438], ["N", 0.9513, 0.1984, 0.7532], ["N", 0.9071, 0.7152, 0.5994], ["O", 0.2005, 0.1676, 0.5018], ["N", 0.5373, 0.3007, 0.6394], ["O", 0.756, 0.8806, 0.5638], ["B", 0.1757, 0.0563, 0.6798], ["N", 0.1374, 0.6254, 0.9706], ["N", 0.3478, 0.3025, 0.6987], ["N", 0.0186, 0.2252, 0.9509], ["Si", 0.891, 0.5513, 0.9493], ["Si", 0.9906, 0.5906, 0.5825], ["B", 0.2185, 0.176, 0.79], ["N", 0.9712, 0.4165, 0.7798], ["O", 0.5572, 0.2332, 0.9466], ["Si", 0.6028, 0.6101, 0.6946], ["B", 0.5849, 0.6422, 0.6168], ["N", 0.6775, 0.6663, 0.6439], ["N", 0.448, 0.031, 0.9193], ["O", 0.5304, 0.8056, 0.8231], ["Si", 0.8921, 0.7405, 0.8157], ["N", 0.8501, 0.2308, 0.8969], ["Si", 0.4253, 0.5035, 0.755], ["B", 0.6066, 0.1745, 0.7779], ["O", 0.6931, 0.4836, 0.6918], ["O", 0.5864, 0.011, 0.5296], ["B", 0.0611, 0.8293, 0.8675]]}, "definitions": "The barrier for holes is the channel's valence edge less the insulator's, and that for electrons is the insulator's conduction edge less the channel's. By our own rule, the glass's valence edge passes over one filled level for every 20 anions, which in oxides usually puts it 0.2 to 0.7 eV under the highest, and with nitrogen can put it further. Its conduction edge passes over up to as many empty levels that are spread over fewer than ten atoms.", "notes_on_the_results": {"why_null": "Most of this design's stacks have no gap, so charge can cross their interfaces and pin the line-up. The mean barriers are left null, as are those of each stack with no gap."}, "run_times": ["r²SCAN and HSE06 on the channel's crystal in our DFT code (8 atoms): 44 s on 16 vCPUs (Intel Xeon).", "melt, quench and vibrations of the glass with PET-MAD, 6 runs (134 atoms): 2,565 to 3,136 s each on 4 vCPUs (AMD EPYC).", "r²SCAN relaxation of the glass in our DFT code, 6 runs (134 atoms): 119 to 272 s each on 16 vCPUs (AMD EPYC).", "levels of the glass in our DFT code, once with HSE06 and twice with dielectric-dependent PBE0, 6 runs (134 atoms): 158 to 208 s each on 16 vCPUs (AMD EPYC).", "melt and quench of the insulator on the channel with PET-MAD, 10 runs (264 atoms): 632 to 1,518 s each on 16 vCPUs (AMD EPYC, Intel Xeon).", "r²SCAN relaxation of the stack in our DFT code, 10 runs (264 atoms): 298 to 759 s each on 16 vCPUs (AMD EPYC, Intel Xeon)."]}